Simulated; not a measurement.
{"formula": "C17H12FNO", "space_group": "P-1", "property": "orbital make-up of the electronic states", "method": {"name": "r²SCAN+rVV10, with Löwdin's projections of the states", "program": "our DFT code", "known_error": "In our tests on 61 crystals, our DFT code and VASP agreed within 0.05 eV on a centre and 1 point on a share nine times in ten, but another choice of orbitals often changes a share by 10 to 60% of itself, and typically moves a centre by 0.1 eV, or by 0.3 for an early metal's d and 0.7 for a metal's p."}, "notes": ["Our DFT code projects the states on free atoms' orbitals, made orthogonal by Löwdin's method, and our own script averages over energy, so counts and shares are approximate.", "A shell's centre is the mean energy of the middle 80% of its filled states, over all its element's atoms, and its marks are the means around their 10% and 90% points. Its count includes its share of the bonds, so a formally empty shell has one too.", "Energies are from the valence-band top, and states are counted down to −12 eV. A shell may have gaps between its marks, so its centre is a mean and needn't be a level. Weight in a distant band can pull a mark far out, and the centre too.", "The shares of the highest filled and the lowest empty state are means over any states that are degenerate with them. Those within 0.3 eV can differ, since a flatter band nearby can outweigh that state.", "The rest of the states lies in shells that aren't named, such as most elements' outer s, or in no orbital, as between the atoms.", "The remaining notes are on the crystal's structure and ground state.", "In a crystal of molecules, the gap in r²SCAN+rVV10 was typically 35 to 45% narrower than by G₀W₀ in our tests."], "caution": "Some of these results are doubtful; see the notes after them.", "structure": {"cell": {"a": 5.072, "b": 10.165, "c": 12.456, "alpha": 72.63, "beta": 80.79, "gamma": 81.94}, "sites": [["C", "2i", 0.0512, 0.1421, 0.1379], ["C", "2i", 0.0523, 0.0598, 0.7003], ["C", "2i", 0.0834, 0.9789, 0.8141], ["C", "2i", 0.1114, 0.9862, 0.3605], ["C", "2i", 0.1569, 0.2714, 0.5372], ["C", "2i", 0.2101, 0.1829, 0.1992], ["C", "2i", 0.1907, 0.5039, 0.3181], ["C", "2i", 0.1943, 0.1801, 0.6531], ["C", "2i", 0.2177, 0.5829, 0.2055], ["C", "2i", 0.2389, 0.1041, 0.3114], ["C", "2i", 0.2494, 0.0209, 0.8764], ["C", "2i", 0.3412, 0.536, 0.8256], ["C", "2i", 0.3591, 0.2152, 0.7162], ["C", "2i", 0.3687, 0.6144, 0.713], ["C", "2i", 0.3848, 0.1362, 0.8285], ["C", "2i", 0.3981, 0.4051, 0.3595], ["C", "2i", 0.4507, 0.5613, 0.1361], ["H", "2i", 0.0256, 0.2021, 0.0515], ["H", "2i", 0.0093, 0.5184, 0.3734], ["H", "2i", 0.0596, 0.661, 0.1724], ["H", "2i", 0.1366, 0.9268, 0.4466], ["H", "2i", 0.1622, 0.5512, 0.8826], ["H", "2i", 0.2081, 0.6911, 0.6808], ["H", "2i", 0.2691, 0.959, 0.9629], ["H", "2i", 0.314, 0.2751, 0.162], ["H", "2i", 0.3655, 0.1365, 0.3592], ["H", "2i", 0.4666, 0.3067, 0.6802], ["H", "2i", 0.4374, 0.7103, 0.4961], ["H", "2i", 0.5129, 0.1671, 0.8765], ["O", "2i", 0.0642, 0.7006, 0.4979], ["N", "2i", 0.3831, 0.3225, 0.4731], ["F", "2i", 0.4763, 0.6396, 0.0265]], "relaxed_in": "r²SCAN+rVV10", "starting_structure": "a measured one from the Crystallography Open Database"}, "values": {"filled_shells": {"C 2p": {"electrons_per_atom": 2.8, "centre_eV": -4.99, "lower_mark_eV": -9.8, "upper_mark_eV": -1.1}, "H 1s": {"electrons_per_atom": 0.7, "centre_eV": -6.13, "lower_mark_eV": -10.2, "upper_mark_eV": -3.2}, "O 2p": {"electrons_per_atom": 4.7, "centre_eV": -3.41, "lower_mark_eV": -7.1, "upper_mark_eV": -0.9}, "N 2p": {"electrons_per_atom": 3.8, "centre_eV": -6.1, "lower_mark_eV": -10.7, "upper_mark_eV": -1.0}, "F 2p": {"electrons_per_atom": 5.3, "centre_eV": -6.2, "lower_mark_eV": -9.3, "upper_mark_eV": -3.5}}, "shares_within_0.3_eV_of_the_valence_band_top_percent": {"C 2p": 82, "N 2p": 11, "O 2p": 3, "F 2p": 3, "the rest": 1}, "shares_within_0.3_eV_of_the_conduction_band_bottom_percent": {"C 2p": 88, "O 2p": 5, "N 2p": 2, "the rest": 4}, "shares_of_the_highest_filled_state_percent": {"C 2p": 94, "O 2p": 3, "N 2p": 2, "F 2p": 1, "the rest": 1}, "shares_of_the_lowest_empty_state_percent": {"C 2p": 89, "O 2p": 5, "N 2p": 2, "the rest": 4}}, "ground_state": {"method": "r²SCAN+rVV10", "program": "our DFT code", "energy_above_hull_meV_per_atom": 211, "magnetic_order": "none"}, "notes_on_the_results": {"notes": ["What a shell has below the lowest energy that is counted, as in the 2s bands of N, O and F, is left out, so its count can be short. That limit may run through a band here, so the marks and centres of H 1s and N 2p may depend on it.", "The remaining notes are on the crystal's structure and ground state.", "Its volume ends 5% smaller than in the measured structure from which it began. The calculation leaves out thermal and zero-point expansion."]}, "run_times": {"this_property": ["Our DFT code, r²SCAN+rVV10 single point with density of states (64 atoms, 45 k-points, 330-point k-mesh for the density of states): 3.5 min on 16 vCPUs (Intel Xeon)."]}}